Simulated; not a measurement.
{"formula": "Sr4Au3Sn", "space_group": "Pmm2", "property": "plasma frequency and Fermi velocity", "method": {"name": "r²SCAN", "program": "The DFT code and BoltzTraP2 26.3.1", "known_error": "In our tests on 28 metals, its plasma frequencies missed the measured ones by 13% in the median and were mostly too high, most of all in the magnets Fe and FeSn, at 1.7 and 2.6 times the measured."}, "notes": ["BoltzTraP2 interpolated the bands from 392 irreducible k-points. The sums over the Fermi surface are at 300 K, without spin–orbit coupling. The plasma frequency is Drude's, unscreened. All electrons are taken to have one mean free path λ, which isn't calculated. Correlations that make electrons heavier are left out."], "structure": {"cell": {"a": 4.331, "b": 4.812, "c": 11.834}, "sites": [["Sr", "1a", 0, 0, 0], ["Sr", "1b", 0, 0.5, 0.2873], ["Sr", "1c", 0.5, 0, 0.5014], ["Sr", "1d", 0.5, 0.5, 0.7747], ["Au", "1a", 0, 0, 0.7126], ["Au", "1b", 0, 0.5, 0.567], ["Au", "1c", 0.5, 0, 0.2208], ["Sn", "1d", 0.5, 0.5, 0.0669]], "relaxed_in": "r²SCAN", "starting_structure": "a calculated one from the Alexandria database"}, "values": {"plasma_frequency_eV": 3.14, "rms_fermi_velocity_1e5_m_per_s": 4.16, "resistivity_times_mean_free_path_1e-16_ohm_m2": 24.1, "lowest_plasma_frequency_eV": 2.24, "highest_plasma_frequency_eV": 3.9, "resistivity_times_mean_free_path_along_best_axis_1e-16_ohm_m2": 16.1, "resistivity_times_mean_free_path_along_worst_axis_1e-16_ohm_m2": 45.0}, "ground_state": {"method": "r²SCAN", "program": "dft", "energy_above_hull_meV_per_atom": 52, "magnetic_order": "none"}, "notes_on_the_results": {"notes": ["The plasma frequency is 3.90 eV along a, 3.07 along b and 2.24 along c, with a root mean square of 3.14. On their own k-mesh, these sums have 0.67 states per eV and atom at the Fermi level.", "The resistivity times λ is 16.1 × 10⁻¹⁶ Ω m² along a, 24.9 along b and 45.0 along c, with a harmonic mean of 24.1."]}, "run_times": {"this_property": ["r²SCAN single point with band energies (8 atoms, 192 k-points, bands at 64 k-points): 34 s on 4 vCPUs (AMD EPYC).", "r²SCAN single point with band energies, 4 runs (8 atoms, 192 k-points): from 17 s (bands at 150 k-points) to 31 s (bands at 320 k-points) on 16 vCPUs (AMD EPYC), summing to 99 s.", "BoltzTraP2, band interpolation and Boltzmann transport, 3 runs (8 atoms): from 3 s (6 bands, 64 irreducible k-points) to 5 s (7 bands, 392 irreducible k-points) on 4 vCPUs (AMD EPYC), summing to 11 s.", "Together these used 29 vCPU-minutes."]}}